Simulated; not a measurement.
{"formula": "Nd3FeO6", "space_group": "Cmc2_1", "property": "phonon spectrum", "method": {"name": "harmonic phonons by finite displacements in r²SCAN+U", "program": "Our DFT code for the forces and phonopy 4.13 for the interpolation, with our own scripts for the force constants and sums", "known_error": "In our tests of r²SCAN on magnetic insulators, mostly with a U, the highest optical frequency at Γ, without any longitudinal shift, was typically 1% from the measured one and at worst 35% (17 crystals), and the entropy, which lacks the spins' part, up to 22% too low (4)."}, "notes": ["The force constants are from frozen waves at 6 distinct wavevectors, on a superlattice that is at least 11 Å across.", "The LO–TO splitting is from Born charges and ε∞ found by perturbation theory in our DFT code with PBEsol+U, on the crystal as relaxed in PBEsol+U, with a U of 3.5 eV on Fe, so the longitudinal modes and the highest frequency are less sure than the rest.", "The optical frequencies at Γ are without the shift of the longitudinal modes.", "The sums over the modes are given whether or not the crystal survives to each temperature, and leave out anharmonicity, thermal expansion and the spins' part.", "The sums also lack the part of the 4f electrons that are held in the core.", "An instability between the calculated wavevectors could be missed, as could a weak one to a uniform strain.", "The Debye temperature is that of a Debye spectrum with the same mean frequency, and can lie far from the usual one, which rests on the sound waves.", "The dispersion's lines are in the reciprocal axes of the conventional cell, and run from Γ up to the wave that doubles the primitive cell. A point with * is interpolated, which is least sure for the lowest branches, and can make a real mode imaginary. At ζ = 0 the longitudinal modes have their shift for that direction.", "Wavevectors q are in the reciprocal axes of the conventional cell. After ≡ comes the shortest equivalent one.", "Our tests of these vibrations against measurement had no crystal with a partly filled 4f shell in the core.", "The remaining notes are on the crystal's structure and ground state.", "Nd is calculated as trivalent, with its 4f electrons held in the core, so their moment and levels are left out. Its PAW file is pslibrary's, regenerated with an added f projector that was set by agreement with VASP.", "In our tests on oxides, the gap in r²SCAN with a U missed measured ones by 0.5 eV on average, and was about as often too wide as too narrow.", "r²SCAN+U can choose the wrong magnetic order, or give one to a crystal that really has none."], "values": {"has_imaginary_modes": false, "highest_frequency_cm-1": 656, "optical_frequencies_at_gamma_cm-1": [72, 98, 108, 111, 114, 114, 127, 130, 134, 134, 147, 161, 163, 170, 171, 183, 184, 190, 214, 225, 226, 231, 237, 238, 273, 293, 297, 303, 316, 317, 319, 322, 325, 334, 334, 342, 354, 369, 384, 386, 389, 397, 406, 426, 474, 496, 514, 524, 526, 530, 537, 552, 566, 585, 599, 625, 647], "highest_longitudinal_frequency_at_gamma_cm-1": 650, "frequencies_at_zone_boundary_cm-1": {"q = (1/2, 1/2, 0)": [58, 64, 64, 72, 94, 107, 111, 122, 123, 127, 128, 131, 137, 138, 145, 167, 172, 180, 185, 185, 194, 208, 213, 219, 232, 243, 245, 284, 287, 303, 311, 314, 315, 321, 322, 329, 345, 351, 353, 354, 375, 379, 388, 403, 407, 424, 460, 460, 483, 517, 529, 540, 542, 552, 560, 576, 602, 605, 642, 643], "q = (1, 0, 0) ≡ (0, 1, 0)": [61, 68, 68, 87, 99, 99, 99, 111, 116, 127, 129, 131, 150, 153, 161, 162, 174, 177, 183, 188, 189, 195, 201, 211, 218, 236, 239, 281, 281, 300, 301, 311, 328, 328, 337, 339, 340, 348, 360, 363, 372, 375, 388, 395, 421, 423, 450, 458, 469, 522, 525, 545, 554, 563, 566, 583, 587, 593, 633, 656], "q = (0, 0, 1/2)": [63, 63, 76, 76, 88, 88, 102, 102, 118, 118, 127, 127, 145, 145, 169, 169, 184, 184, 189, 189, 195, 195, 231, 231, 231, 231, 268, 268, 274, 274, 297, 297, 327, 327, 334, 334, 345, 345, 372, 372, 392, 392, 412, 412, 413, 413, 485, 485, 486, 486, 507, 507, 536, 536, 562, 562, 628, 628, 637, 637], "q = (1/2, 1/2, 1/2)": [75, 75, 88, 88, 99, 99, 108, 108, 118, 118, 126, 126, 147, 147, 168, 168, 180, 180, 183, 183, 197, 197, 220, 220, 239, 239, 267, 267, 283, 283, 308, 308, 325, 325, 335, 335, 349, 349, 368, 368, 386, 386, 406, 406, 418, 418, 471, 471, 491, 491, 516, 516, 534, 534, 567, 567, 618, 618, 638, 638], "q = (1, 0, 1/2)": [75, 75, 89, 89, 102, 102, 113, 113, 114, 114, 135, 135, 159, 159, 162, 162, 172, 172, 177, 177, 200, 200, 216, 216, 229, 229, 269, 269, 278, 278, 321, 321, 325, 325, 336, 336, 340, 340, 383, 383, 384, 384, 407, 407, 414, 414, 462, 462, 489, 489, 510, 510, 554, 554, 563, 563, 610, 610, 641, 641]}, "dispersion_cm-1": {"(ζ, 0, 0)": {"ζ = 0": [0, 0, 0, 72, 99, 108, 111, 114, 115, 127, 130, 134, 135, 147, 163, 170, 171, 180, 183, 184, 190, 218, 225, 226, 231, 237, 238, 273, 297, 303, 314, 317, 319, 321, 322, 325, 334, 338, 354, 369, 384, 386, 388, 389, 406, 426, 448, 474, 496, 514, 524, 526, 530, 537, 567, 585, 599, 621, 625, 647], "ζ = 1/2*": [46, 46, 83, 92, 92, 96, 99, 112, 123, 127, 132, 132, 140, 146, 160, 163, 173, 173, 178, 186, 191, 209, 215, 221, 227, 240, 249, 283, 286, 306, 306, 314, 319, 322, 327, 334, 341, 346, 351, 367, 370, 380, 384, 395, 419, 428, 453, 461, 481, 523, 523, 533, 544, 552, 567, 576, 598, 606, 641, 645], "ζ = 1": [61, 68, 68, 87, 99, 99, 99, 111, 116, 127, 129, 131, 150, 153, 161, 162, 174, 177, 183, 188, 189, 195, 201, 211, 218, 236, 239, 281, 281, 300, 301, 311, 328, 328, 337, 339, 340, 348, 360, 363, 372, 375, 388, 395, 421, 423, 450, 458, 469, 522, 525, 545, 554, 563, 566, 583, 587, 593, 633, 656]}, "(0, ζ, 0)": {"ζ = 0": [0, 0, 0, 72, 98, 108, 114, 114, 115, 127, 130, 134, 135, 147, 161, 164, 170, 171, 184, 187, 205, 214, 225, 226, 231, 237, 238, 273, 293, 297, 316, 316, 318, 319, 325, 334, 334, 342, 354, 369, 384, 386, 389, 392, 397, 419, 447, 474, 500, 514, 524, 530, 537, 552, 567, 585, 588, 607, 625, 650], "ζ = 1/2*": [37, 40, 71, 80, 95, 104, 106, 113, 114, 123, 130, 134, 137, 147, 157, 165, 173, 179, 181, 188, 198, 203, 215, 221, 227, 232, 242, 274, 287, 302, 309, 312, 318, 322, 331, 335, 338, 345, 363, 364, 373, 376, 388, 397, 414, 420, 449, 466, 480, 521, 524, 541, 546, 559, 560, 587, 587, 602, 629, 653], "ζ = 1": [61, 68, 68, 87, 99, 99, 99, 111, 116, 127, 129, 131, 150, 153, 161, 162, 174, 177, 183, 188, 189, 195, 201, 211, 218, 236, 239, 281, 281, 300, 301, 311, 328, 328, 337, 339, 340, 348, 360, 363, 372, 375, 388, 395, 421, 423, 450, 458, 469, 522, 525, 545, 554, 563, 566, 583, 587, 593, 633, 656]}, "(0, 0, ζ)": {"ζ = 0": [0, 0, 0, 72, 98, 108, 111, 114, 115, 127, 130, 134, 135, 147, 161, 163, 170, 182, 183, 190, 194, 214, 226, 227, 231, 237, 239, 273, 293, 301, 303, 316, 317, 322, 323, 325, 334, 342, 354, 362, 369, 384, 389, 397, 406, 426, 473, 474, 496, 514, 524, 526, 530, 549, 552, 585, 599, 624, 638, 647], "ζ = 1/4*": [37, 40, 73, 90, 91, 100, 103, 104, 116, 117, 123, 129, 134, 146, 154, 169, 178, 182, 188, 199, 205, 208, 222, 226, 228, 232, 249, 273, 283, 294, 298, 306, 323, 327, 328, 332, 338, 348, 357, 373, 375, 392, 396, 401, 407, 423, 470, 476, 491, 510, 514, 522, 530, 544, 554, 577, 611, 627, 638, 644], "ζ = 1/2": [63, 63, 76, 76, 88, 88, 102, 102, 118, 118, 127, 127, 145, 145, 169, 169, 184, 184, 189, 189, 195, 195, 231, 231, 231, 231, 268, 268, 274, 274, 297, 297, 327, 327, 334, 334, 345, 345, 372, 372, 392, 392, 412, 412, 413, 413, 485, 485, 486, 486, 507, 507, 536, 536, 562, 562, 628, 628, 637, 637]}}, "density_of_states": {"bin_width_cm-1": 40, "percent_of_modes": [0, 4, 10, 9, 11, 8, 4, 7, 10, 8, 5, 4, 4, 6, 4, 5, 1]}, "mean_frequency_cm-1": 306, "mean_frequency_by_element_cm-1": {"Nd": 144, "Fe": 273, "O": 393}, "debye_temperature_of_the_mean_frequency_K": 588, "widest_gap_cm-1": 19, "branch_groups": [{"branches": 46, "range_cm-1": [0, 428], "kinetic_energy_percent": {"O": 51, "Nd": 39, "Fe": 10}}, {"branches": 14, "range_cm-1": [447, 656], "kinetic_energy_percent": {"O": 90}}], "zero_point_energy_meV_per_atom": 57.0, "vibrational_free_energy_meV_per_atom": {"50 K": 57, "100 K": 55, "200 K": 44, "298 K": 25, "600 K": -71, "1000 K": -255}, "vibrational_entropy_J_per_K_mol_atoms": {"50 K": 1.6, "100 K": 5.9, "200 K": 14.8, "298 K": 22.3, "600 K": 37.8, "1000 K": 50.1}, "isochoric_heat_capacity_J_per_K_mol_atoms": {"50 K": 3.6, "100 K": 9.2, "200 K": 16.7, "298 K": 20.3, "600 K": 23.6, "1000 K": 24.4}, "isochoric_specific_heat_at_298_K_J_per_g_K": 0.347, "mean_on_site_force_constant_N_per_m": {"Nd": 221, "Fe": 331, "O": 163}, "rms_displacement_along_one_axis_at_298_K_Å": {"Nd": 0.068, "Fe": 0.071, "O": 0.082}, "rms_displacement_along_one_axis_at_0_K_Å": {"Nd": 0.032, "Fe": 0.039, "O": 0.057}, "rms_displacement_by_axis_at_298_K_Å": {"Nd": {"a": 0.068, "b": 0.069, "c": 0.067}, "Fe": {"a": 0.078, "b": 0.072, "c": 0.062}, "O": {"a": 0.085, "b": 0.082, "c": 0.08}}}, "structure": {"cell": {"a": 9.221, "b": 11.562, "c": 5.634}, "sites": [["Nd", "4a", 0, 0.104, 0], ["Nd", "8b", 0.1926, 0.394, 0.0438], ["Fe", "4a", 0, 0.3082, 0.5759], ["O", "4a", 0, 0.2842, 0.2442], ["O", "4a", 0, 0.4586, 0.7152], ["O", "8b", 0.1544, 0.2393, 0.7469], ["O", "8b", 0.1598, 0.0132, 0.2731]], "relaxed_in": "r²SCAN+U (U = 2.5 eV on Fe)", "starting_structure": "a calculated one from the Materials Project"}, "ground_state": {"method": "r²SCAN+U", "program": "our DFT code", "energy_above_hull_meV_per_atom": 9, "magnetic_order_without_4f_moments": "ferromagnetic"}, "notes_on_the_results": {"notes": ["The zone's boundary is listed only where a wave doubles the cell. The softest mode there has 83% of its kinetic energy on Nd and 11% on O. Nd moves furthest.", "The forces are those of its calculated ferromagnetic order at 0 K."]}, "run_times": {"this_property": ["Our DFT code, r²SCAN+U single point (20 atoms, 64 k-points, spin-polarised): 46 s on 4 vCPUs (AMD EPYC).", "Our DFT code, r²SCAN+U single point, 145 runs (spin-polarised): from 19 s (20 atoms, 64 k-points) to 2.1 min (40 atoms, 32 k-points) on 16 vCPUs, summing to 2.2 h.", "Our DFT code, PBEsol+U single point, 2 runs (20 atoms, spin-polarised): 29 s (36 k-points) and 56 s (128 k-points) on 4 vCPUs (Intel Xeon 6975P-C).", "Our DFT code, PBEsol+U relaxation (20 atoms, 36 k-points, spin-polarised, 7 steps): 5.0 min on 4 vCPUs (Intel Xeon Platinum 8375C).", "Our DFT code, PBEsol+U single point with band energies, 2 runs (20 atoms, 128 k-points, spin-polarised): 53 s (bands at 21 k-points) and 1.9 min (bands at 56 k-points) on 4 vCPUs.", "Our DFT code, PBEsol+U DFPT permittivity and Born charges with their ground state (20 atoms, 54 k-points, spin-polarised): 3.3 min on 16 vCPUs (AMD EPYC).", "phonopy, phonon spectrum and thermal properties from given force constants (20 atoms): 10 s on 4 vCPUs (Intel Xeon).", "phonopy, phonon density of states from given force constants (20 atoms): 3 s on 4 vCPUs (Intel Xeon).", "phonopy, phonon dispersion from given force constants (20 atoms): 2 s on 4 vCPUs (Intel Xeon).", "Together these used 37 vCPU-hours."]}}